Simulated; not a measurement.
{"formula": "AgAu4Zn2Si", "space_group": "R-3m", "property": "electric field gradients and quadrupole couplings", "method": {"name": "r²SCAN", "program": "dft", "known_error": "These runs use's own PAW data, which differ from the ground state's."}, "notes": ["The gradients are for atoms at rest. Vzz is the tensor's principal value of largest size. A coupling is the size of eQVzz/h, for the isotope's tabulated quadrupole moment Q (Stone, IAEA, INDC(NDS)-0833, 2021). A site's number counts its element's sites in the structure's order.", "Spin–orbit coupling is left out, which can move the gradients at and beside Au. In our tests it moved some heavy elements' by next to nothing, and Bi's in Bi₂Se₃ by over half."], "caution": "Some of these results are doubtful; see the notes after them.", "values": {"sites": {"Ag": {"Vzz_1e21_V_per_m2": 0.77, "asymmetry": 0.0}, "Au1": {"Vzz_1e21_V_per_m2": 4.63, "asymmetry": 0.0, "Vzz_axis": "along c", "isotope": "197Au", "quadrupole_coupling_size_MHz": 61.3, "highest_NQR_line_MHz": 30.6}, "Au2": {"Vzz_1e21_V_per_m2": 0.48, "asymmetry": 0.0, "Vzz_axis": "along c (along its bonds to Si and Zn)", "isotope": "197Au", "quadrupole_coupling_size_MHz": 6.32, "highest_NQR_line_MHz": 3.16}, "Zn": {"Vzz_1e21_V_per_m2": 5.69, "asymmetry": 0.0, "isotope": "67Zn", "quadrupole_coupling_size_MHz": 16.8, "highest_NQR_line_MHz": 5.04}, "Si": {"Vzz_1e21_V_per_m2": -1.55, "asymmetry": 0.0}}}, "structure": {"cell": {"a": 4.378, "c": 24.421}, "sites": [["Ag", "3a", 0, 0, 0], ["Au", "6c", 0, 0, 0.1324], ["Au", "6c", 0, 0, 0.3986], ["Zn", "6c", 0, 0, 0.2861], ["Si", "3b", 0, 0, 0.5]], "relaxed_in": "r²SCAN", "starting_structure": "a calculated one from the Alexandria database"}, "ground_state": {"method": "r²SCAN", "program": "dft", "energy_above_hull_meV_per_atom": 103, "magnetic_order": "none"}, "notes_on_the_results": {"notes": ["By Löwdin's projections in the DFT code, Au1's d orbitals hold 9.70 electrons, and dxy + dx²−y² − (dxz + dyz)/2 − dz² is −0.06, with z along the axis of Vzz; Au2's d orbitals hold 9.72 electrons, and dxy + dx²−y² − (dxz + dyz)/2 − dz² is +0.05, with z along the axis of Vzz. These counts move charge from anions to cations, so they compare only between sites with like neighbours, and to about 0.03 electron. A positive imbalance makes Vzz more positive, but uneven p orbitals, which aren't counted, often outweigh it.", "The gradient at Au1 and Au2 is less sure than the known error says. Those of linear gold(I) were 11 to 38% too small, and those of square-planar gold(III) up to 1.9 mm/s off, most of all where the measured one is near zero.", "At Ag, Zn and Si, a coarser mesh of k-points may change the gradient by up to a quarter, or by 0.04 × 10²¹ V/m² where it is small."]}, "run_times": {"this_property": ["r²SCAN single point with electric field gradients (8 atoms, 3,200 k-points): 86 s on 4 vCPUs (Intel Xeon).", "r²SCAN single point with electric field gradients on a coarser k-mesh as a check (8 atoms, 1,728 k-points): 50 s on 4 vCPUs (Intel Xeon).", "r²SCAN single point (8 atoms, 722 k-points): 47 s on 4 vCPUs (Intel Xeon).", "Together these used 12 vCPU-minutes."]}}